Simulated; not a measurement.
{"formula": "SiS2", "space_group": "Ibam", "property": "pair of antisites", "of": {"defect": "S and Si on each other's sites", "ends_as": "another defect, in which an exchanged atom lies far from the site that it was given", "charge": 0}, "method": {"name": "r²SCAN+rVV10 supercell, relaxed in a fixed cell", "program": "dft", "known_error": "It wasn't checked against measurement; in seven tests a larger cell changed it by up to 0.34 eV, and may change it by more where the two atoms aren't neighbours or leave their sites."}, "notes": ["Two nearby atoms of unlike elements, from among S and Si, were exchanged in a supercell of 72 atoms that repeats every 11.0 Å, and all atoms were relaxed in the fixed cell.", "Only the neutral defect was calculated, though in a crystal with a gap a charged one may cost less.", "The remaining notes are on the crystal's structure and ground state.", "The crystal lies 7 meV per atom above another structure of this formula, one from the Materials Project in space group P2_1/c, whose strongest bonds, judged by their lengths, form layers.", "A real form can lie above another if it is made at high pressure or temperature. DFT can also misrank two forms, as r²SCAN puts rutile above anatase, and hcp Co above bcc.", "The gap in r²SCAN+rVV10 is typically 20 to 30% too narrow, by our tests."], "structure": {"cell": {"a": 5.538, "b": 9.543, "c": 5.524}, "sites": [["Si", "4a", 0, 0, 0.25], ["S", "8j", 0.2109, 0.1184, 0]], "relaxed_in": "r²SCAN+rVV10", "starting_structure": "a measured one from the Crystallography Open Database"}, "values": {"energy_to_exchange_two_nearby_atoms_eV": 6.29}, "ground_state": {"method": "r²SCAN+rVV10", "program": "dft", "energy_above_hull_meV_per_atom": 7, "magnetic_order": "none"}, "notes_on_the_results": {"notes": ["The pair is S–Si (2.13 Å), whose exchange takes 6.29 eV.", "The exchanged Si ends 1.6 Å from the site that it was given, so the energy is that of what the swap turns into, and not of a plain pair of antisites. The distances that shorten by 0.4 Å or more, to under 3.6 Å, are 1 S–Si from 3.74 to 2.39 Å, 1 S–Si from 3.76 to 3.23 Å, 1 S–Si from 4.21 to 3.32 Å and 1 S–S from 4.21 to 3.48 Å. Besides, 4 S and 2 Si move by 0.6 to 1.6 Å.", "The crystal's gap in r²SCAN+rVV10 is 3.09 eV, and the swap leaves 4.0 electrons in it, about 0.5 eV above the valence band, and 2.0 empty states in it, about 2.3 eV above the valence band. Further empty levels lie down to about 0.2 eV under the conduction band, and further filled levels lie up to about 0.2 eV above the valence band.", "A learned potential (PET-OMat) gave DFT its first guess. It also pushed the atoms around this pair to look for other minima, and the lowest that it reached in that way led DFT to the form that counts. Also relaxed: the same pair from its first guess, 0.05 eV higher."]}, "run_times": {"this_property": ["The learned potential PET-OMat, relaxations of a supercell with an antisite pair (72 atoms, 1 defect position): 60 s on 16 vCPUs (Intel Xeon).", "r²SCAN+rVV10 relaxation in a fixed cell, 3 runs (72 atoms, 4 k-points): from 7.9 min (10 steps) to 13 min (14 steps) on 16 vCPUs (AMD EPYC), summing to 32 min.", "r²SCAN+rVV10 single point, 6 runs (72 atoms): from 47 s (16 k-points) to 3.3 min (4 k-points, spin-polarised) on 16 vCPUs (AMD EPYC), summing to 11 min.", "r²SCAN+rVV10 single point, 2 runs (6 atoms): 6 s (48 k-points) and 10 s (192 k-points) on 4 vCPUs (AMD EPYC).", "Together these used 12 vCPU-hours.", "Its runs, timed or not, include those on the perfect crystal."]}}